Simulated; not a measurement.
{"formula": "Sr3Fe2Cu2As4", "space_group": "P2/c", "property": "orbital make-up of the electronic states", "method": {"name": "r²SCAN, with Löwdin's projections of the states", "program": "our DFT code", "known_error": "In our tests on 61 crystals, our DFT code and VASP agreed within 0.05 eV on a centre and 1 point on a share nine times in ten, but another choice of orbitals often changes a share by 10 to 60% of itself, and typically moves a centre by 0.1 eV, or by 0.3 for an early metal's d and 0.7 for a metal's p."}, "notes": ["Our DFT code projects the states on free atoms' orbitals, made orthogonal by Löwdin's method, and our own script averages over energy, so counts and shares are approximate.", "A shell's centre is the mean energy of the middle 80% of its filled states, over all its element's atoms, and its marks are the means around their 10% and 90% points. Its count includes its share of the bonds, so a formally empty shell has one too.", "Energies are from the Fermi level, and states are counted down to −12 eV, or −17 for As 4s and As 4p. A shell may have gaps between its marks, so its centre is a mean and needn't be a level. Weight in a distant band can pull a mark far out, and the centre too.", "Densities of states are of both spins, and are converged to about 5%, except beside narrow peaks and in dips. Those at the Fermi level are averaged over about 0.1 eV, so beside a steep edge they take in its tail.", "The rest of the states lies in shells that aren't named, such as most elements' outer s, or in no orbital, as between the atoms. Most metals' empty p shells aren't projected on, so their neighbours' counts and shares take in part of that weight.", "The empty d shell of Sr is projected on for the shares, and not for the counts.", "The d shell of Sr is wide enough to take in part of the neighbours' states, so its weight at the Fermi level can be too high.", "The remaining notes are on the crystal's structure and ground state.", "r²SCAN puts the magnetic metals Cr, Fe and Co too low in energy beside many of their compounds, so one that has been made can seem unstable, most of all where that element is among its competing phases.", "r²SCAN can give a metal moments that are too large, or that the real one lacks, and can choose the wrong order."], "structure": {"cell": {"a": 15.961, "b": 4.175, "c": 7.222, "beta": 90.86}, "sites": [["Sr", "2e", 0, 0.2499, 0.25], ["Sr", "4g", 0.2736, 0.2408, 0.259], ["Fe", "4g", 0.4518, 0.2296, 0.596], ["Cu", "4g", 0.1372, 0.2508, 0.9211], ["As", "4g", 0.1357, 0.2504, 0.5878], ["As", "4g", 0.3976, 0.2697, 0.9313]], "relaxed_in": "r²SCAN", "starting_structure": "a calculated one from the Alexandria database"}, "values": {"filled_shells": {"Fe 3d": {"electrons_per_atom": 6.6, "centre_eV": -3.28, "lower_mark_eV": -4.8, "upper_mark_eV": -0.8}, "Cu 3d": {"electrons_per_atom": 9.8, "centre_eV": -3.17, "lower_mark_eV": -4.0, "upper_mark_eV": -2.0}, "As 4s": {"electrons_per_atom": 1.7, "centre_eV": -11.17, "lower_mark_eV": -11.6, "upper_mark_eV": -8.3}, "As 4p": {"electrons_per_atom": 4.6, "centre_eV": -3.03, "lower_mark_eV": -5.0, "upper_mark_eV": -1.2}}, "states_at_the_fermi_level_per_eV_per_atom": 0.17, "mean_states_per_eV_per_atom_in_ranges_from_the_fermi_level": {"−1.5 to 0 eV": 0.45, "−0.3 to 0 eV": 0.14, "0 to 0.3 eV": 0.19, "0 to 1.5 eV": 0.51}, "shares_at_the_fermi_level_percent": {"Fe 3d": 52, "As 4p": 17, "Sr 4d": 16, "Cu 3d": 6, "As 4s": 1, "the rest": 9}, "states_at_the_fermi_level_per_eV_per_atom_of_its_element": {"Sr 4d": 0.1, "Fe 3d": 0.48, "Cu 3d": 0.054, "As 4s": 0.003, "As 4p": 0.08}}, "ground_state": {"method": "r²SCAN", "program": "our DFT code", "energy_above_hull_meV_per_atom": 43, "magnetic_order": "antiferromagnetic"}, "notes_on_the_results": {"notes": ["Within 1.5 eV of the Fermi level the density of states, per eV and atom and averaged over about 0.1 eV, is highest (1.06) at the lower end of that range. Within 1.5 eV of the Fermi level it is lowest (0.13) at −0.10 eV.", "The remaining notes are on the crystal's structure and ground state.", "The crystal's relaxation began in space group P-3m1 with 11 atoms in the primitive cell, and didn't keep that symmetry."]}, "run_times": {"this_property": ["Our DFT code, r²SCAN single point with density of states, 2 runs (44 atoms, 5×5×5 k-mesh, 576-point k-mesh for the density of states, spin-polarised): 25 min each on 16 vCPUs (AMD EPYC).", "Of these, the runs added for the analysis of the shells (methods run: r²SCAN) used 6.6 vCPU-hours.", "Of these, the runs added for the analysis of the Fermi level (methods run: r²SCAN) used 6.6 vCPU-hours.", "A calculation may also rest on runs that weren't added for it."]}}